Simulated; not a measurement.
{"material": "amorphous SiO₂/largely crystalline HfO₂ with an oxide layer of 75% Mg and 25% W", "family": "dipole layers between amorphous silica and largely crystalline hafnia", "design": {"dopant": "Mg", "codopant": "W", "share": 25}, "added_cations_1e14_per_cm2": {"Mg": 5.44, "W": 1.81}, "method": "Learned potentials made this structure. NEP89 quenched the two films, and PET-MAD relaxed them, and then, with every mass set to 25 u, melted the middle of the stack at 5000 K, held it at 3200 K for 4.5 ps, cooled it to 1400 K in 9 ps and then to 100 K, and relaxed it. r²SCAN at 500 eV (PAW, Γ point, dipole correction) then relaxed it for up to 12 steps, towards 0.12 eV/Å. Atoms tagged 0 stayed where the potentials put them, and those tagged 2 moved as one body. The undoped stacks' and crystalline oxides' values were calculated beforehand in the DFT code, with the same PAW files. A threshold shift is the vacuum step of a blank, which is the same stack with a layer of HfO₂, less this stack's.", "check_against_measurements": "This method missed its check: for six elements, differences between mean shifts were 0.32 V off, where 0.25 was allowed and predicting no change gives 0.44. That supports a large change's direction, and not its size. The other quantities are unchecked. No measured shift was compared for W.", "limits": "There is no silicon channel, gate metal or fixed charge, and the layer was put at the interface by hand. The potentials have no explicit long-range electrostatics. PET-MAD's energies favour large dipoles more than r²SCAN's do, so it probably exaggerates differences between layers. The slab's free faces can set its gap. The melt's height is fixed by an assumed volume for each oxide, which the added thickness mostly repeats.", "note": "This is one small glass. Its step scatters from glass to glass by 0.6 to 1.2 V, depending on the layer, so only the mean of many is a prediction. A state's shares are as the DFT code divides it among the atoms, and another division would give other shares.", "zero_of_the_shifts": "The blank only adds HfO₂ to HfO₂, which should shift nothing, yet its vacuum step lies 0.26 ± 0.05 V from that of the stack with no layer, for an unknown cause. So the zero of these shifts is unsure by about that much, and those from the blank were mostly more negative than the measured ones. This layer's mean shift is negative from the blank and positive from the stack with no layer, so the calculation doesn't show which way it moves a threshold.", "threshold_shift_of_all_cells_V": {"mean": -0.252, "standard_error": 0.067, "cells": 127, "mean_from_the_stack_with_no_layer": 0.016}, "r2SCAN": {"vacuum_step_hafnia_less_silica_eV": -1.404, "slab_gap_eV": 3.238, "highest_filled_state_shares": {"O": 0.95, "Si": 0.03, "Hf": 0.01, "W": 0.0, "Mg": 0.01}, "lowest_empty_state_shares": {"O": 0.39, "Si": 0.0, "Hf": 0.05, "W": 0.55, "Mg": 0.0}, "threshold_shift_V": 0.608, "largest_force_left_eV_per_angstrom": 0.097, "dopants": {"Mg": {"effective_coordination_number": 3.94, "oxygen_bond_angstrom": 2.002, "share_of_its_oxygens_on_Si": 0.53, "share_of_its_oxygens_on_Hf": 0.42}, "W": {"effective_coordination_number": 4.67, "oxygen_bond_angstrom": 1.853, "share_of_its_oxygens_on_Si": 0.18, "share_of_its_oxygens_on_Hf": 0.64}}, "Si_O_Si_bridges": 41, "oxygens_on_one_Si": 14, "O_O_bonds": 0}, "structure_from_the_learned_potentials": {"cell_angstrom": [10.5, 10.5, 29.0], "elements": "O Si O O Si O O O Si O O O Si Si O O Si O O Si Si Si O O O O O O O Si Si O O Si O Si Si O Si O O O O O O O Si O O Si O Si O Si O Si O O O Si O O O Si O O Si Si O O O O O O Hf O O Hf O Hf O Hf O O Hf O O O O O O Hf O O Hf Hf O O Hf O Hf O O O O O O Hf Hf Hf O Hf O Hf Hf O Hf O O O O Hf O O O Hf Hf O O Hf O O O Hf O O Hf O O O Hf O O O W Mg O O Mg O O Mg O O Mg O O Mg O Mg O O W O", "tags": "11101001111001111000000001101101110011010000100011111010011010010000101122212222121121212211212111112211211111222112112211221221122212111222122111111111111111111111", "positions_angstrom": [[5.612, 0.532, 17.887], [10.488, 9.969, 14.048], [5.981, 6.185, 9.345], [5.727, 4.44, 7.566], [3.76, 7.493, 12.251], [9.86, 3.636, 6.166], [4.069, 10.345, 7.905], [7.673, 7.847, 10.694], [2.174, 9.447, 16.335], [6.874, 3.834, 9.909], [7.161, 5.656, 12.223], [3.89, 1.062, 5.562], [5.192, 7.603, 6.35], [2.013, 1.096, 11.082], [2.327, 6.886, 12.521], [3.114, 5.898, 9.402], [1.538, 6.283, 9.579], [2.062, 2.992, 5.915], [9.553, 6.292, 6.324], [6.739, 4.906, 8.724], [4.602, 10.347, 6.36], [10.162, 10.208, 6.792], [0.714, 2.523, 8.103], [4.682, 3.587, 5.478], [3.867, 2.398, 7.821], [9.665, 9.421, 10.552], [8.965, 2.371, 18.963], [0.279, 1.008, 5.995], [8.837, 2.178, 9.196], [8.567, 8.674, 9.61], [3.622, 2.554, 6.201], [0.786, 5.056, 10.339], [2.554, 1.892, 12.348], [8.113, 6.982, 11.998], [6.201, 0.14, 6.527], [4.479, 6.776, 9.194], [0.574, 8.917, 11.252], [0.519, 1.642, 10.576], [4.22, 1.172, 8.847], [2.955, 1.205, 9.822], [7.399, 4.626, 5.59], [4.439, 8.884, 5.652], [8.222, 4.952, 8.037], [5.248, 6.187, 5.556], [5.57, 1.164, 9.65], [1.017, 6.368, 8.032], [5.783, 4.693, 5.974], [9.318, 7.638, 8.66], [2.966, 4.266, 17.607], [10.304, 4.898, 11.608], [1.749, 10.004, 11.282], [6.011, 5.562, 13.402], [6.285, 8.995, 15.333], [8.778, 4.847, 6.491], [4.82, 6.591, 13.182], [7.301, 9.563, 7.03], [8.658, 9.953, 6.251], [0.503, 4.466, 12.99], [1.122, 7.688, 10.32], [10.303, 7.266, 7.416], [10.412, 1.042, 13.694], [10.142, 0.188, 8.346], [4.367, 7.405, 7.721], [8.077, 2.883, 10.394], [7.586, 9.566, 8.632], [0.325, 8.695, 6.762], [10.347, 1.604, 9.114], [0.586, 2.57, 6.487], [9.078, 3.858, 11.294], [6.732, 8.081, 6.627], [7.524, 1.949, 11.577], [4.339, 7.632, 10.685], [8.658, 9.386, 21.507], [5.159, 6.663, 21.707], [1.66, 8.137, 23.092], [8.586, 7.892, 17.354], [3.401, 1.742, 23.516], [10.406, 0.301, 21.986], [5.152, 4.134, 21.51], [10.406, 5.55, 21.993], [5.09, 3.842, 15.794], [5.161, 8.136, 23.097], [7.054, 0.164, 19.866], [1.785, 8.074, 17.204], [6.907, 0.299, 21.993], [3.387, 5.572, 19.869], [6.905, 1.739, 23.521], [6.876, 5.552, 19.868], [10.409, 9.432, 23.459], [1.657, 6.663, 21.704], [9.991, 7.041, 15.269], [1.662, 4.576, 19.349], [1.656, 1.413, 21.7], [10.425, 2.214, 16.36], [8.653, 2.886, 23.097], [1.785, 9.231, 19.343], [2.368, 2.941, 14.943], [1.674, 10.458, 17.589], [8.134, 8.057, 15.244], [3.306, 0.116, 19.88], [1.653, 2.885, 23.094], [6.912, 9.433, 23.47], [3.676, 9.441, 15.824], [3.864, 8.929, 13.098], [3.409, 6.993, 23.516], [9.085, 9.818, 14.933], [3.784, 8.219, 19.229], [3.898, 5.319, 16.271], [7.126, 4.07, 15.898], [1.362, 3.674, 16.426], [10.406, 1.738, 23.517], [3.407, 5.55, 21.991], [8.658, 6.663, 21.706], [8.416, 4.321, 19.317], [0.01, 1.294, 18.198], [8.656, 1.416, 21.704], [0.008, 7.076, 17.201], [10.452, 8.11, 19.107], [3.411, 9.435, 23.468], [10.41, 6.99, 23.521], [8.251, 3.289, 14.498], [8.514, 8.972, 19.177], [5.164, 9.384, 21.511], [5.157, 1.412, 21.707], [6.608, 2.945, 19.003], [8.66, 8.137, 23.094], [6.906, 5.548, 21.995], [1.258, 2.794, 18.58], [0.583, 5.252, 17.617], [3.406, 0.299, 21.99], [6.897, 4.181, 23.471], [1.663, 9.384, 21.507], [6.132, 10.092, 12.876], [5.153, 2.887, 23.096], [6.526, 8.227, 19.26], [1.183, 9.63, 15.091], [5.088, 9.773, 19.409], [8.648, 4.136, 21.513], [6.911, 6.989, 23.522], [1.654, 4.134, 21.51], [5.16, 6.596, 19.313], [10.399, 4.181, 23.467], [3.402, 4.184, 23.468], [8.187, 4.771, 17.395], [5.04, 9.811, 14.271], [1.069, 6.277, 13.88], [5.621, 3.993, 13.276], [10.269, 5.158, 19.911], [9.0, 1.555, 15.119], [7.959, 7.853, 13.306], [6.774, 5.86, 14.848], [6.317, 0.508, 11.203], [2.088, 5.542, 15.423], [8.685, 0.071, 17.944], [7.51, 3.483, 12.775], [4.798, 1.028, 14.586], [0.14, 8.848, 12.853], [1.133, 2.584, 13.427], [0.188, 0.077, 19.825], [4.162, 2.797, 14.131], [9.613, 6.37, 11.853], [7.47, 1.984, 16.554], [7.162, 1.438, 18.269], [5.07, 6.365, 17.41]]}, "structure_after_r2SCAN": {"cell_angstrom": [10.5, 10.5, 29.0], "elements": "O Si O O Si O O O Si O O O Si Si O O Si O O Si Si Si O O O O O O O Si Si O O Si O Si Si O Si O O O O O O O Si O O Si O Si O Si O Si O O O Si O O O Si O O Si Si O O O O O O Hf O O Hf O Hf O Hf O O Hf O O O O O O Hf O O Hf Hf O O Hf O Hf O O O O O O Hf Hf Hf O Hf O Hf Hf O Hf O O O O Hf O O O Hf Hf O O Hf O O O Hf O O Hf O O O Hf O O O W Mg O O Mg O O Mg O O Mg O O Mg O Mg O O W O", "tags": "11101001111001111000000001101101110011010000100011111010011010010000101122212222121121212211212111112211211111222112112211221221122212111222122111111111111111111111", "positions_angstrom": [[5.429, 0.569, 17.686], [10.393, 9.952, 13.94], [5.976, 6.176, 9.355], [5.727, 4.44, 7.566], [3.7, 7.534, 12.188], [9.86, 3.636, 6.166], [4.069, 10.345, 7.905], [7.643, 7.839, 10.656], [2.043, 9.454, 16.228], [6.86, 3.815, 9.898], [7.098, 5.639, 12.163], [3.89, 1.062, 5.562], [5.192, 7.603, 6.35], [2.006, 1.08, 11.065], [2.303, 6.843, 12.454], [3.12, 5.884, 9.404], [1.542, 6.269, 9.573], [2.062, 2.992, 5.915], [9.553, 6.292, 6.324], [6.739, 4.906, 8.724], [4.602, 10.347, 6.36], [10.162, 10.208, 6.792], [0.714, 2.523, 8.103], [4.682, 3.587, 5.478], [3.867, 2.398, 7.821], [9.639, 9.43, 10.529], [8.757, 2.363, 18.812], [0.279, 1.008, 5.995], [8.824, 2.149, 9.16], [8.555, 8.665, 9.596], [3.622, 2.554, 6.201], [0.784, 5.037, 10.319], [2.555, 1.876, 12.336], [8.069, 6.953, 11.947], [6.201, 0.14, 6.527], [4.479, 6.776, 9.194], [0.545, 8.902, 11.211], [0.517, 1.654, 10.576], [4.22, 1.172, 8.847], [2.946, 1.19, 9.81], [7.399, 4.626, 5.59], [4.439, 8.884, 5.652], [8.222, 4.952, 8.037], [5.248, 6.187, 5.556], [5.568, 1.161, 9.649], [1.017, 6.368, 8.032], [5.783, 4.693, 5.974], [9.318, 7.638, 8.66], [2.871, 4.088, 17.515], [10.268, 4.872, 11.562], [1.712, 9.998, 11.262], [5.912, 5.594, 13.321], [6.181, 8.953, 15.27], [8.778, 4.847, 6.491], [4.826, 6.724, 13.098], [7.301, 9.563, 7.03], [8.658, 9.953, 6.251], [0.458, 4.441, 12.948], [1.107, 7.683, 10.289], [10.303, 7.266, 7.416], [10.311, 1.01, 13.524], [10.142, 0.188, 8.346], [4.367, 7.405, 7.721], [8.06, 2.841, 10.356], [7.586, 9.566, 8.632], [0.325, 8.695, 6.762], [10.347, 1.604, 9.114], [0.586, 2.57, 6.487], [9.053, 3.833, 11.232], [6.732, 8.081, 6.627], [7.5, 1.914, 11.541], [4.302, 7.684, 10.631], [8.475, 9.414, 21.331], [4.975, 6.691, 21.53], [1.476, 8.165, 22.916], [8.412, 7.871, 17.272], [3.217, 1.769, 23.34], [10.222, 0.329, 21.81], [4.968, 4.162, 21.334], [10.222, 5.578, 21.817], [5.088, 3.703, 15.685], [4.977, 8.164, 22.92], [6.856, 0.231, 19.688], [1.581, 8.1, 17.087], [6.723, 0.327, 21.817], [3.215, 5.607, 19.697], [6.721, 1.767, 23.345], [6.714, 5.572, 19.692], [10.225, 9.46, 23.283], [1.473, 6.69, 21.528], [9.907, 7.038, 15.219], [1.528, 4.545, 19.194], [1.472, 1.441, 21.524], [10.276, 2.191, 16.176], [8.469, 2.914, 22.921], [1.608, 9.247, 19.187], [2.306, 2.879, 14.878], [1.515, 10.484, 17.453], [8.03, 8.053, 15.18], [3.133, 0.145, 19.715], [1.47, 2.913, 22.917], [6.728, 9.46, 23.293], [3.566, 9.443, 15.77], [3.714, 8.967, 13.038], [3.225, 7.021, 23.34], [8.997, 9.809, 14.828], [3.608, 8.255, 19.039], [3.835, 5.112, 16.183], [7.081, 4.052, 15.784], [1.246, 3.622, 16.308], [10.222, 1.766, 23.341], [3.223, 5.578, 21.815], [8.474, 6.691, 21.529], [8.257, 4.327, 19.155], [-0.194, 1.285, 18.02], [8.472, 1.444, 21.528], [-0.165, 7.045, 17.161], [10.277, 8.13, 19.011], [3.227, 9.463, 23.291], [10.226, 7.018, 23.344], [8.142, 3.314, 14.328], [8.333, 8.998, 19.039], [4.98, 9.412, 21.335], [4.973, 1.44, 21.531], [6.416, 3.027, 18.661], [8.476, 8.164, 22.918], [6.722, 5.576, 21.818], [1.028, 2.777, 18.439], [0.59, 5.266, 17.475], [3.222, 0.327, 21.814], [6.713, 4.209, 23.294], [1.479, 9.412, 21.33], [6.037, 9.997, 12.803], [4.969, 2.915, 22.919], [6.34, 8.266, 19.116], [1.114, 9.672, 14.952], [4.899, 9.811, 19.218], [8.464, 4.164, 21.336], [6.727, 7.017, 23.345], [1.47, 4.162, 21.334], [4.992, 6.628, 19.15], [10.215, 4.209, 23.291], [3.218, 4.212, 23.292], [8.207, 4.812, 17.233], [4.937, 9.783, 14.21], [1.041, 6.259, 13.833], [5.442, 4.052, 13.138], [10.1, 5.178, 19.718], [8.876, 1.546, 14.898], [7.909, 7.822, 13.249], [6.675, 5.841, 14.769], [6.332, 0.435, 11.166], [2.076, 5.452, 15.306], [8.498, 0.058, 17.776], [7.334, 3.538, 12.631], [4.759, 1.008, 14.491], [0.082, 8.792, 12.792], [1.058, 2.549, 13.349], [-0.011, 0.1, 19.664], [4.036, 2.72, 13.924], [9.563, 6.337, 11.788], [7.391, 1.94, 16.347], [6.982, 1.457, 18.059], [4.938, 6.272, 17.272]]}, "run_times": ["melt and quench of 2 cells with the learned potential PET-MAD, 64 runs (164 atoms): 1,999 to 5,488 s each on 4 vCPUs (AMD EPYC, Intel Xeon).", "r²SCAN relaxation, 128 runs (164 atoms): 104 to 896 s each on 16 vCPUs (AMD EPYC, Intel Xeon).", "HSE06 single point, 4 runs (164 atoms): 408 to 715 s each on 16 vCPUs (AMD EPYC, Intel Xeon)."]}